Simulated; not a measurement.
{"formula": "Rb2MgZn3F12", "space_group": "R-3m", "property": "magnetic ground state among collinear orders", "method": {"name": "r²SCAN", "program": "dft", "known_error": "On oxides and halides that come out as metals without a U in our tests, it told rightly whether a magnet has a net moment or is an antiferromagnet in 25 of 44, and gave moments to 32 of 38 that have no magnetic order. Its competing phases and elements may have used any of our builds. Put on one zero, their energies agreed within 0.13 meV per atom in nine of ten, but about one magnetic run in fifty ended in another state."}, "notes": ["The moments are spins alone, and a site's is that within a sphere whose radius is about 0.4 of its atom's shortest bond.", "A label such as F1 counts that element's sites, in the structure's order.", "Without a U, r²SCAN can turn an insulating oxide or halide with moments into a metal.", "r²SCAN can give a metal moments that are too large, or that the real one lacks, and can choose the wrong order."], "caution": "Some of these results are doubtful; see the notes after them.", "values": {"magnetic_order": "ferromagnetic", "kind_of_order_is_decided_in_this_method": true, "net_moment_μB_per_formula_unit": 2.0, "magnetisation_T": 0.088, "site_moments_μB": {"Zn": 0.23, "F1": 0.12, "F2": 0.1}, "spin_polarisation_at_fermi_level_percent": -100, "whole_band_gap_of_the_insulating_spin_eV": 6.39, "list_of_orders": [{"order": "parallel spins", "energy_meV_per_magnetic_atom": 0}, {"order": "spins opposed in none of the Zn–Zn pairs at 3.64 Å and all at 6.16 Å", "energy_meV_per_magnetic_atom": 10.4}, {"order": "spins opposed in 1/3 of the Zn–Zn pairs at 3.64 Å and 1/6 at 6.16 Å", "energy_meV_per_magnetic_atom": 27}, {"order": "spins opposed in 1/3 of the Zn–Zn pairs at 3.64 Å and 1/3 at 6.16 Å", "energy_meV_per_magnetic_atom": 31}]}, "structure": {"cell": {"a": 7.278, "c": 17.385}, "sites": [["Rb", "6c", 0, 0, 0.3724], ["Mg", "3a", 0, 0, 0], ["Zn", "9d", 0.5, 0, 0.5], ["F", "18h", 0.1306, 0.8694, 0.1893], ["F", "18h", 0.1329, 0.8671, 0.9405]], "relaxed_in": "r²SCAN", "starting_structure": "a calculated one from the Alexandria database"}, "ground_state": {"method": "r²SCAN", "program": "dft", "energy_above_hull_meV_per_atom": 14}, "notes_on_the_results": {"notes": ["By their coarse meshes of k-points, the list's energies can be several meV off.", "The polarisation is averaged over about 0.1 eV, and is negative since it favours the minority spin.", "This is the lowest state found from eight collinear starts. The list's distances and energies, per Zn, are from rougher runs with fewer k-points, on the structure relaxed from parallel spins. With the full k-points, and relaxed only where that promised a gain, the best other state lies 9.7 meV per Zn higher. The list leaves out further states, from +43 up.", "The ground state's Fermi level lies about 0.5 eV below a gap of about 5.7 eV, with 2 holes between them for every 18 atoms. It is a half-metal, with its gap in the majority spin."]}}